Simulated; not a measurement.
{"formula": "CaMn2Al9", "space_group": "P6/mmm", "property": "Bader charges", "method": {"name": "r²SCAN, with Bader's analysis of the density", "program": "our DFT code", "known_error": "In our tests on over 100 crystals, our DFT code's and VASP's mean charges of an element differed by 0.01 e in the median, and by about 0.3 e at most, in perchlorates, where our DFT code's match a calculation with all the electrons."}, "notes": ["Sites are numbered by element in the order of the structure's list, and are given only where an element's atoms differ by 0.05 e or more.", "A range is over the atoms of one site, which the magnetic order or its distortion makes unlike.", "A Bader charge is not an oxidation state: in a salt it's usually smaller, and in an alloy it also counts how the atoms share the space.", "Our own script averages the atoms' charges, and gives any maximum of the density on a bond between two like atoms of a non-metal or metalloid to those atoms.", "Electrons between the atoms, as in an electride, count as an atom's unless the density has a maximum there.", "The remaining notes are on the crystal's structure and ground state.", "r²SCAN can give a metal moments that are too large, or that the real one lacks, and can choose the wrong order."], "structure": {"cell": {"a": 8.678, "c": 3.036}, "sites": [["Ca", "1a", 0, 0, 0], ["Mn", "2c", "1/3", "2/3", 0], ["Al", "3f", 0.5, 0, 0], ["Al", "6m", 0.1902, 0.3804, 0.5]], "relaxed_in": "r²SCAN", "starting_structure": "a calculated one from the Alexandria database"}, "values": {"mean_charges_e": {"Ca": 1.24, "Mn": -1.97, "Al": 0.3}, "charges_of_unlike_sites_e": {"Al1": {"from": 0.63, "to": 0.69}, "Al2": 0.13}, "mean_basin_volumes_Å3": {"Ca": 13.9, "Mn": 21.7, "Al": 15.6}}, "ground_state": {"method": "r²SCAN", "program": "our DFT code", "energy_above_hull_meV_per_atom": 88, "magnetic_order": "antiferromagnetic"}, "notes_on_the_results": {"notes": ["The remaining notes are on the crystal's structure and ground state.", "Another structure of this formula, one built by analogy with a form of CaCo₂Al₉, in space group P6/mmm too, with much the same sites but 9% larger in volume, lies 7 meV per atom below the crystal."]}, "run_times": {"this_property": ["Our DFT code, r²SCAN single point with Bader charges (24 atoms, 288 k-points, spin-polarised): 2.1 min on 16 vCPUs (AMD EPYC)."]}}